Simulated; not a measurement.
{"formula": "ZrTiTe4", "space_group": "P2/m", "property": "optical response and colour of a metal", "method": {"name": "r²SCAN+rVV10", "program": "dft", "known_error": "In our tests on 21 metals, its reflectance near 633 nm missed the measured one by 4 percentage points in the median, but by 19 to 28 in copper, TiN and AuAl₂, and in an earlier test by 38 in VN."}, "notes": ["The spectrum is that of independent particles, without local fields or spin–orbit coupling. The free electrons' damping isn't calculated, but taken as 0.1 eV. The transitions between bands are smeared by 0.1 eV, and their lifetimes, which would smooth peaks and dips, are left out.", "A reflectance is a flat surface's at normal incidence, and the colour is that of its mirror reflection in daylight. They and ε are means over polarisations. The film is free-standing and has that mean ε, and the sunlight is AM1.5G. The sphere is far smaller than the wavelength, and a value for a range is a mean over photon energy. The dip is the lowest clear local minimum from 390 to 750 nm, and its place is only rough.", "Local fields would change ε most for light polarised perpendicular to its layers.", "The lowest plasmon is taken as the first energy at which ε₁ rises through zero with an ε₂ under 2, or under 5 if that zero is sharp. The strongest peak of energy loss can lie far higher. Over 8 eV ε₁ often grazes zero, so the plasmon can be many eV wide, and another zero could have counted. Its energy hasn't been tested against measurement."], "structure": {"cell": {"a": 6.744, "b": 3.889, "c": 6.658, "beta": 90.04}, "sites": [["Zr", "1a", 0, 0, 0], ["Ti", "1e", 0.5, 0.5, 0], ["Te", "2m", 0.344, 0, 0.2556], ["Te", "2n", 0.1768, 0.5, 0.735]], "relaxed_in": "r²SCAN+rVV10", "starting_structure": "a calculated one from the Materials Project"}, "values": {"unscreened_plasma_energy_of_free_electrons_eV": 2.28, "least_unscreened_plasma_energy_over_polarisations_eV": 1.61, "polarisation_of_plasmon_and_onset": "in the direction in which the crystal conducts best", "lowest_plasmon_eV": 17.46, "interband_onset_eV": null, "reflectance_percent": {"450 nm": 35, "550 nm": 30, "633 nm": 39, "650 nm": 41}, "permittivity_at_633_nm": {"ε1": 2.0, "ε2": 7.2}, "dip_in_reflectance": {"wavelength_nm": 550, "reflectance_percent": 30}, "interband_ε2": {"0.5 eV": 5.5, "0.75 eV": 17, "1 eV": 23, "1.25 eV": 24, "1.5 eV": 18, "2 eV": 6.9, "3 eV": 9.8, "5 eV": 7.2}, "colour_CIELAB": {"L*": 63, "a*": 8, "b*": -3, "C*": 8}, "sunlight_absorbed_by_an_opaque_piece_percent": 57, "daylight_through_a_10_nm_film_percent": 51, "width_of_hyperbolic_range_eV": 0.0, "absorption_of_a_small_sphere_in_water_um2_per_um3": {"400 to 700 nm": 16, "700 to 1350 nm": 5.8}, "mean_interband_ε2_from_800_to_2500_nm": 19}, "ground_state": {"method": "r²SCAN+rVV10", "program": "dft", "energy_above_hull_meV_per_atom": 15, "magnetic_order": "none"}, "notes_on_the_results": {"notes": ["The free electrons' plasma energy is 2.28 eV (2.6 along a, 2.5 along b and 1.6 along c). The plasmon is given for light polarised in the direction in which the crystal conducts best. That polarisation's ε₁ first rises through zero at 0.49 eV, but with an ε₂ of 10 that is too damped to count as a plasmon. The lowest zero that is sharp, or has little loss, is the plasmon at 17.46 eV.", "Up to 8 eV, the mean ε₂ of the transitions between bands has local peaks of 24 at 1.2 eV and 11 at 4.0 eV. For light polarised in the direction in which the crystal conducts best, the ε₂ of the transitions between bands is already over 1 at 0.3 eV, the lowest energy that is looked at, so no onset is given. A clear window, in which it stays under 1 just above the plasmon, is looked for only where the plasmon lies under 5 eV.", "At 633 nm, by axis, ε is −2.1 + 7.8i along b, −0.82 + 7.3i along a and 9.0 + 6.4i along c. Depending on the polarisation, the reflectance runs from 31 to 45%, a contrast of 14 points.", "Between 0.5 and 5 eV, a small sphere of it in water absorbs with its most prominent peak at 1.99 eV, where its cross-section for each volume is 20 μm² per μm³ and ε is −1.6 + 7.5i for the polarisation that absorbs most. By 5 eV that cross-section has risen further, to 64. The sphere's plasmon needs ε₁ near −3.5 and a small ε₂.", "From 6.96 eV to 8 eV, the highest that is looked at, ε₁ is negative for one polarisation and positive for another, and that is the widest of several such stretches. But to count as hyperbolic it has to be larger in size than ε₂ in both, and no such range is 0.05 eV wide. Within that stretch it comes nearest at 7.72 eV, where ε is −1.4 + 6.5i along c and 1.2 + 5.3i along a."]}, "run_times": {"this_property": ["r²SCAN+rVV10 single point with independent-particle optics (6 atoms, 350 k-points, 58 empty bands): 38 min on 4 vCPUs (AMD EPYC)."]}}